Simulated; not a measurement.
{"formula": "C7H16N6O3", "space_group": "P-1", "property": "effective masses", "method": {"name": "r²SCAN+rVV10 without spin–orbit coupling or phonons, as the bare bands' conductivity masses, averaged over each edge's carriers at 300 K", "program": "The DFT code and BoltzTraP2 26.3.1"}, "notes": ["A carrier's mass is the harmonic mean over directions.", "The distance to the next band is the least at one k-point, among the states within 0.1 eV of the edge.", "Values are capped at 50 mₑ. A heavier mass is only rough, and the interpolation's noise can make it far too light.", "Coordinates of k are in the reciprocal axes of the conventional cell.", "The remaining notes are on the crystal's structure and ground state.", "In a crystal of molecules, the gap in r²SCAN+rVV10 was typically 35 to 45% narrower than by G₀W₀ in our tests."], "caution": "Some of these results are doubtful; see the notes after them.", "structure": {"cell": {"a": 7.177, "b": 7.561, "c": 11.086, "alpha": 103.5, "beta": 100.42, "gamma": 111.55}, "sites": [["C", "2i", 0.0641, 0.0814, 0.3032], ["C", "2i", 0.0695, 0.9489, 0.8214], ["C", "2i", 0.1146, 0.811, 0.8738], ["C", "2i", 0.1855, 0.1359, 0.9216], ["C", "2i", 0.2068, 0.7644, 0.4461], ["C", "2i", 0.3161, 0.7741, 0.5773], ["C", "2i", 0.4335, 0.2494, 0.1405], ["H", "2i", 0.0569, 0.6507, 0.8287], ["H", "2i", 0.095, 0.3212, 0.8553], ["H", "2i", 0.1572, 0.3888, 0.371], ["H", "2i", 0.2052, 0.6646, 0.6091], ["H", "2i", 0.245, 0.0551, 0.5188], ["H", "2i", 0.2516, 0.2917, 0.4824], ["H", "2i", 0.2331, 0.6743, 0.2118], ["H", "2i", 0.2491, 0.4294, 1.0148], ["H", "2i", 0.2148, 0.2427, 0.686], ["H", "2i", 0.305, 0.7722, 0.1071], ["H", "2i", 0.3518, 0.3019, 0.2042], ["H", "2i", 0.377, 0.9231, 0.6492], ["H", "2i", 0.4445, 0.731, 0.5712], ["H", "2i", 0.453, 0.2925, 0.728], ["H", "2i", 0.4585, 0.6225, 0.8789], ["H", "2i", 0.5213, 0.1809, 0.1867], ["O", "2i", 0.1363, 0.6089, 0.3496], ["O", "2i", 0.3239, 0.6827, 0.1557], ["O", "2i", 0.3401, 0.279, 0.6563], ["N", "2i", 0.0659, 0.9151, 0.3197], ["N", "2i", 0.1728, 0.2682, 0.3903], ["N", "2i", 0.1856, 0.9297, 0.4369], ["N", "2i", 0.2072, 0.3235, 0.9266], ["N", "2i", 0.2459, 0.9007, 0.993], ["N", "2i", 0.2889, 0.0999, 0.02]], "relaxed_in": "r²SCAN+rVV10", "starting_structure": "a measured one from the Crystallography Open Database"}, "values": {"electron_mass_mₑ": 1.8, "electron_masses_by_direction_mₑ": {"at 13° from b": 0.9, "at 12° from [111]": 2.9, "at 17° from [10−1]": 4.9}, "electron_density_of_states_mass_mₑ": 2.1, "effective_density_of_conduction_states_at_300_K_per_cm3": 7.4e+19, "conduction_bottom_at": "Γ", "distance_to_the_next_conduction_band_eV": 0.22, "hole_mass_mₑ": 10, "hole_masses_by_direction_mₑ": {"at 3° from [110]": 4.3, "at 9° from [101]": 18, "at 21° from [1−1−1]": "over 50"}, "hole_density_of_states_mass_mₑ": 10, "effective_density_of_valence_states_at_300_K_per_cm3": 8.2e+20, "valence_top_at": "near k = (−0.25, 0.26, 0.41)", "distance_to_the_next_valence_band_eV": 0.03}, "ground_state": {"method": "r²SCAN+rVV10", "program": "dft", "energy_above_hull_meV_per_atom": 155, "magnetic_order": "none"}, "notes_on_the_results": {"notes": ["The valence band comes within 0.02 eV of its top at Γ too.", "Holes, whose edge lies at a point near k = (−0.25, 0.26, 0.41): 4.28 mₑ at 3° from [110], 18.2 at 9° from [101] and 99 at 21° from [1−1−1], with a harmonic mean of 10.0. Their band comes within 0.02 eV of that edge at Γ, where the gap counts as direct. Their density-of-states mass, with all bands and valleys, is 10.3 mₑ. At the edge's own wavevector, the next band lies 0.25 eV lower. Among the states within 0.1 eV of the edge, that vertical distance falls to about 0.03 eV.", "The remaining notes are on the crystal's structure and ground state.", "Its volume ends 8% smaller than in the measured structure from which it began. The calculation leaves out thermal and zero-point expansion."], "on_the_method": {"known_error": "We have no test on crystals of molecules or on bands as narrow as its holes', whose masses depend strongly on the functional, and whose real carriers often hop as small polarons."}}, "run_times": {"this_property": ["r²SCAN+rVV10 single point with band energies, 6 runs (64 atoms, 18 k-points): from 7 s (bands at 1 k-point) to 53 s (bands at 294 k-points) on 16 vCPUs (Intel Xeon), summing to 3.3 min.", "BoltzTraP2, band interpolation and Boltzmann transport (64 atoms, 5 bands, 507 irreducible k-points): 5 s on 4 vCPUs (AMD EPYC).", "Together these used 53 vCPU-minutes."]}}